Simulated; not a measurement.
{"formula": "Fr2AgAlF6", "space_group": "Fm-3m", "property": "relaxed structure and formation energy", "method": {"name": "r²SCAN", "program": "dft", "known_error": "On oxides and halides in our tests, it missed measured formation enthalpies by 0.07 eV per atom and volumes by 1% on average."}, "notes": ["A learned potential took the relaxation's first steps, and DFT finished it. No distortion of lower symmetry was looked for, except any that an order of spins or orbitals brings, so the crystal may be unstable against one.", "The values with spin–orbit coupling rest on a further run, with no atom moved. All the others leave it out.", "The hull is built from a list of measured and predicted phases of these elements, in the same method. Most of those were relaxed by a learned potential and then loosely by DFT, which in a few left the potential's cell as it was.", "Our list of phases has no other structure of this formula, so none was compared.", "Nearly all the compounds of Fr from which the hull is built are copies of like elements' compounds, so a missing competing phase is likelier than usual.", "Francium has no stable isotope, so this crystal is radioactive.", "r²SCAN puts Cu's and Ag's filled d levels too high, so such a compound's gap is typically 1 to 2 eV too narrow, and can close."], "values": {"formation_energy_eV_per_atom": -3.007, "energy_above_hull_meV_per_atom": 0, "band_gap_eV": 4.03, "gap_is_direct": true, "least_direct_gap_eV": 4.03, "density_g_per_cm3": 6.74, "volume_Å3_per_atom": 17.11, "magnetic_order": "none", "formation_energy_with_spin_orbit_eV_per_atom": -3.007, "band_gap_with_spin_orbit_eV": 3.95, "least_direct_gap_with_spin_orbit_eV": 3.95, "dimensions_of_bonding": 3, "is_polar": false, "nearest_neighbours_Å": {"Al–F": 1.83, "Ag–F": 2.57, "Fr–F": 3.14}, "neighbours": {"Fr": "12 F at 3.14 Å [distorted FrF₁₂ cuboctahedron]", "Ag": "6 F at 2.57 Å [AgF₆ octahedron]", "Al": "6 F at 1.83 Å [AlF₆ octahedron]", "F": "1 Al at 1.83 Å, 1 Ag at 2.57 Å (Al–F–Ag 180°) and 4 Fr at 3.14 Å"}, "shortest_distances_of_other_pairs_Å": {"Fr–Ag": 3.82, "Fr–Al": 3.82}, "lowest_mixture_of_other_formulas": [{"formula": "Fr2AlF5", "space_group": "Pmn2_1", "share_of_atoms": 0.8, "formation_energy_eV_per_atom": -3.462, "structure_is_by_analogy": true}, {"formula": "AgF", "space_group": "P6_3/mmc", "share_of_atoms": 0.2, "formation_energy_eV_per_atom": -1.159, "structure_is_from": "our own calculations"}], "energy_above_that_mixture_meV_per_atom": -6}, "structure": {"cell": {"a": 8.813}, "sites": [["Fr", "8c", 0.25, 0.25, 0.25], ["Ag", "4a", 0, 0, 0], ["Al", "4b", 0.5, 0.5, 0.5], ["F", "24e", 0.2918, 0, 0]], "relaxed_in": "r²SCAN", "before_relaxation": {"source": "a guess, made by putting other elements into another crystal's structure, with its cell estimated from like compounds, by learned potentials and a fit to DFT's volumes", "space_group": "Fm-3m", "cell": {"a": 8.812}, "sites": [["Fr", "8c", 0.25, 0.25, 0.25], ["Ag", "4a", 0, 0, 0], ["Al", "4b", 0.5, 0.5, 0.5], ["F", "24e", 0.2893, 0, 0]]}}, "notes_on_the_results": {"notes": ["Through its 6 F, Ag shares corners with 6 Al. Through its 6 F, Al shares corners with 6 Ag. That count leaves out Fr.", "The formation energy is relative to bcc Fr (a calculated form, as the solid has never been made), fcc Ag, fcc Al and F₂ molecules.", "The AgF in the mixture lies 20 meV per atom below a measured form, which is in space group Fm-3m (COD 9008598).", "The relaxed crystal is itself among the listed phases, one built by analogy with a form of Cs₂AgAlF₆.", "No moments survive from a start with parallel spins.", "The band gap is direct, at Γ. The valence bands are as high at X, to within 0.01 eV."]}, "run_times": {"relaxation_and_ground_state": ["The learned potential PET-MAD, first guess at the structure, which DFT may not use (10 atoms): 10 s on 4 vCPUs (Intel Xeon).", "r²SCAN single point, 3 runs (10 atoms): from 4 s (4×4×4 k-mesh) to 8 s (4×4×4 k-mesh, spin-polarised) on 4 vCPUs (AMD EPYC), summing to 17 s.", "r²SCAN relaxation (10 atoms, 4×4×4 k-mesh, 5 steps): 14 s on 4 vCPUs (AMD EPYC).", "r²SCAN single point with band energies, 2 runs (10 atoms, 4×4×4 k-mesh): 4 s (bands at 11 k-points) and 6 s (bands at 32 k-points) on 4 vCPUs (AMD EPYC).", "r²SCAN+SOC single point with band energies (10 atoms, 4×4×4 k-mesh, bands at 7 k-points): 25 s on 4 vCPUs (AMD EPYC).", "Together these used 5.1 vCPU-minutes."]}}